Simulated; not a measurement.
{"formula": "Ag2Ga3Al3", "space_group": "C2/m", "property": "plasma frequency and Fermi velocity", "method": {"name": "r²SCAN", "program": "The DFT code and BoltzTraP2 26.3.1", "known_error": "In our tests on 28 metals, its plasma frequencies missed the measured ones by 13% in the median and were mostly too high, most of all in the magnets Fe and FeSn, at 1.7 and 2.6 times the measured."}, "notes": ["BoltzTraP2 interpolated the bands from 3007 irreducible k-points. The sums over the Fermi surface are at 300 K, without spin–orbit coupling. The plasma frequency is Drude's, unscreened. All electrons are taken to have one mean free path λ, which isn't calculated. Correlations that make electrons heavier are left out."], "values": {"plasma_frequency_eV": 7.7, "rms_fermi_velocity_1e5_m_per_s": 11.2, "resistivity_times_mean_free_path_1e-16_ohm_m2": 9.73, "lowest_plasma_frequency_eV": 6.09, "highest_plasma_frequency_eV": 8.84, "resistivity_times_mean_free_path_along_best_axis_1e-16_ohm_m2": 7.76, "resistivity_times_mean_free_path_along_worst_axis_1e-16_ohm_m2": 14.0}, "structure": {"cell": {"a": 11.509, "b": 4.92, "c": 5.336, "beta": 113.1}, "sites": [["Ag", "4i", 0.2539, 0, 0.3146], ["Ga", "2a", 0, 0, 0], ["Ga", "4i", 0.1229, 0, 0.6748], ["Al", "2d", 0, 0.5, 0.5], ["Al", "4i", 0.3755, 0, 0.9039]], "relaxed_in": "r²SCAN", "starting_structure": "a calculated one from the Alexandria database"}, "ground_state": {"method": "r²SCAN", "program": "dft", "energy_above_hull_meV_per_atom": 145, "magnetic_order": "none"}, "notes_on_the_results": {"notes": ["The plasma frequency is 8.84 eV along b, 7.92 at 8° from c and 6.09 at 8° from the normal to the bc plane, with a root mean square of 7.70. On their own k-mesh, these sums have 0.32 states per eV and atom at the Fermi level.", "The resistivity times λ is 7.76 × 10⁻¹⁶ Ω m² along b, 9.26 at 7° from c and 14.0 at 7° from the normal to the bc plane, with a harmonic mean of 9.73."]}, "run_times": {"this_property": ["r²SCAN single point with band energies, 8 runs (8 atoms, 360 k-points): from 11 s (bands at 172 k-points) to 37 s (bands at 1,503 k-points) on 16 vCPUs (Intel Xeon), summing to 3.1 min.", "BoltzTraP2, band interpolation and Boltzmann transport, 4 runs (8 atoms, 6 bands): from 9 s (172 irreducible k-points) to 52 s (3,007 irreducible k-points) on 4 vCPUs (AMD EPYC), summing to 84 s.", "Together these used 56 vCPU-minutes."]}}